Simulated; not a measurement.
{"formula": "AgBiF4", "space_group": "P4/mmm", "property": "infrared spectrum", "method": {"name": "r²SCAN, from the harmonic vibrations at Γ and the Born charges", "program": "dft", "known_error": "In our tests of r²SCAN on 200 measured infrared and Raman lines of 41 crystals, half of the frequencies were within 1.6% and nine in ten within 7%, soft ones worst, but no intensity was compared with a measurement."}, "notes": ["Only a few kinds of bond are examined in naming a mode's motion, so it may also stretch others.", "The lines are at their harmonic, transverse frequencies. Stability away from Γ wasn't calculated. Intensities are areas, averaged over directions and for a mole of the formula as it's written. A relative one has the largest as 100, and is null where symmetry forbids the line. Brackets give the direction of the field that is absorbed. Only the main shares of the kinetic energy are given.", "The values leave out spin–orbit coupling.", "The remaining notes are on the crystal's structure and ground state.", "r²SCAN puts Cu's and Ag's filled d levels too high, so such a compound's gap is typically 1 to 2 eV too narrow, and can close.", "With spin–orbit coupling a gap in r²SCAN is usually too narrow, so it needn't be nearer the real one than the gap without."], "values": {"infrared_active_lines": 5, "strongest_line_cm-1": 98, "its_intensity_km_per_mol": 978, "total_intensity_km_per_mol": 1921, "highest_polar_longitudinal_frequency_cm-1": 369, "lines": [{"frequency_cm-1": 57, "symmetry": "Eu (⊥ c)", "relative_intensity": 52, "raman_active": false, "kinetic_energy": "Bi 46%, Ag 35%, F 20%"}, {"frequency_cm-1": 98, "symmetry": "Eu (⊥ c)", "relative_intensity": 100, "raman_active": false, "kinetic_energy": "F 64%, Ag 36%", "motion": "stretches Bi–F"}, {"frequency_cm-1": 126, "symmetry": "A2u (∥ c)", "relative_intensity": 6, "raman_active": false, "kinetic_energy": "Ag 72%, Bi 16%"}, {"frequency_cm-1": 135, "symmetry": "Eg", "relative_intensity": null, "raman_active": true, "kinetic_energy": "F 100%"}, {"frequency_cm-1": 162, "symmetry": "B2u", "relative_intensity": null, "raman_active": false, "kinetic_energy": "F 100%"}, {"frequency_cm-1": 226, "symmetry": "Eu (⊥ c)", "relative_intensity": 0, "raman_active": false, "kinetic_energy": "F 97%"}, {"frequency_cm-1": 236, "symmetry": "A2u (∥ c)", "relative_intensity": 38, "raman_active": false, "kinetic_energy": "F 69%, Bi 30%", "motion": "stretches Bi–F"}, {"frequency_cm-1": 298, "symmetry": "B1g", "relative_intensity": null, "raman_active": true, "kinetic_energy": "F 100%"}, {"frequency_cm-1": 301, "symmetry": "Eg", "relative_intensity": null, "raman_active": true, "kinetic_energy": "F 100%", "motion": "stretches Bi–F"}, {"frequency_cm-1": 372, "symmetry": "A1g", "relative_intensity": null, "raman_active": true, "kinetic_energy": "F 100%"}]}, "structure": {"cell": {"a": 3.957, "c": 5.816}, "sites": [["Ag", "1a", 0, 0, 0], ["Bi", "1d", 0.5, 0.5, 0.5], ["F", "4i", 0, 0.5, 0.2734]], "relaxed_in": "r²SCAN", "starting_structure": "a calculated one, made by putting other elements into a structure from the Materials Project or the Crystallography Open Database and relaxing it with the learned potential PET-OMat"}, "ground_state": {"method": "r²SCAN", "program": "dft", "energy_above_hull_meV_per_atom": 19, "magnetic_order": "none"}, "notes_on_the_results": {"notes": ["By symmetry, the optical modes are A1g + B1g + 2Eg, seen in Raman spectra alone; 2A2u + 3Eu, seen in infrared spectra alone; and B2u, seen in neither.", "The Born charges, as means over directions and each element's atoms, are 1.43 for Ag, 4.52 for Bi and −1.49 for F. A line's dipole needn't follow from the mean Born charges, since their principal values run from 3.49 to 5.04 for Bi and from −2.27 to −0.89 for F."]}, "run_times": {"this_property": ["r²SCAN DFPT Γ-point phonons, permittivity and Born charges with their ground state (6 atoms, 150 k-points, further k-points of its own for the field's response): 51 s on 4 vCPUs (Intel Xeon)."]}}